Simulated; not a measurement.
{"material": "amorphous SiO₂/largely crystalline HfO₂ with an oxide layer of 75% P and 25% Dy", "family": "dipole layers between amorphous silica and largely crystalline hafnia", "design": {"dopant": "Dy", "codopant": "P", "share": 75}, "added_cations_1e14_per_cm2": {"Dy": 1.81, "P": 5.44}, "method": "Learned potentials made this structure. NEP89 quenched the two films, and PET-MAD relaxed them, and then, with every mass set to 25 u, melted the middle of the stack at 5000 K, held it at 3200 K for 4.5 ps, cooled it to 1400 K in 9 ps and then to 100 K, and relaxed it. r²SCAN in our DFT code at 500 eV (PAW, Γ point, dipole correction) then relaxed it for up to 12 steps, towards 0.12 eV/Å. Atoms tagged 0 stayed where the potentials put them, and those tagged 2 moved as one body. The undoped stacks' and crystalline oxides' values were calculated beforehand in our DFT code, with the same PAW files. A threshold shift is the vacuum step of a blank, which is the same stack with a layer of HfO₂, less this stack's. The learned potential is poor for open 4f shells, so it melted Y in place of Dy, and only the DFT relaxation tells the two apart. There Dy is trivalent, with its 4f electrons held in the core, so their levels are left out of the gap. In trials with P alone, no chain of bonds joined the silica to the hafnia in 3 of 16 cells. The shift of such a cell is that of two separate faces with the oxide between them, and not of a bonded gate stack.", "check_against_measurements": "This method missed its check: for six elements, differences between mean shifts were 0.32 V off, where 0.25 was allowed and predicting no change gives 0.44. That supports a large change's direction, and not its size. The other quantities are unchecked. Measured with Dy alone, in other stacks: about −0.25 V from a 1 nm cap, of which an unknown share reached the interface (Van Elshocht et al., Journal of Vacuum Science and Technology B 27, 209, 2009). No measured shift was compared for P.", "limits": "There is no silicon channel, gate metal or fixed charge, and the layer was put at the interface by hand. The potentials have no explicit long-range electrostatics. PET-MAD's energies favour large dipoles more than r²SCAN's do, so it probably exaggerates differences between layers. The slab's free faces can set its gap. The melt's height is fixed by an assumed volume for each oxide, which the added thickness mostly repeats.", "note": "This is one small glass. Its step scatters from glass to glass by 0.6 to 1.2 V, depending on the layer, so only the mean of many is a prediction. A state's shares are as our DFT code divides it among the atoms, and another division would give other shares.", "caution": "Some of these results are doubtful; see the notes after them.", "zero_of_the_shifts": "The blank only adds HfO₂ to HfO₂, which should shift nothing, yet its vacuum step lies 0.26 ± 0.05 V from that of the stack with no layer, for an unknown cause. So the zero of these shifts is unsure by about that much, and those from the blank were mostly more negative than the measured ones.", "threshold_shift_of_all_cells_V": {"mean": -0.463, "standard_error": 0.103, "cells": 126, "mean_from_the_stack_with_no_layer": -0.189}, "r2SCAN": {"vacuum_step_hafnia_less_silica_eV": -0.579, "slab_gap_eV": 4.357, "highest_filled_state_shares": {"Si": 0.0, "O": 0.95, "Hf": 0.05, "Dy": 0.0, "P": 0.0}, "lowest_empty_state_shares": {"Si": 0.0, "O": 0.39, "Hf": 0.61, "Dy": 0.0, "P": 0.0}, "threshold_shift_V": -1.037, "largest_force_left_eV_per_angstrom": 0.307, "dopants": {"Dy": {"effective_coordination_number": 5.64, "oxygen_bond_angstrom": 2.285, "share_of_its_oxygens_on_Si": 0.08, "share_of_its_oxygens_on_Hf": 0.33}, "P": {"effective_coordination_number": 3.9, "oxygen_bond_angstrom": 1.535, "share_of_its_oxygens_on_Si": 0.0, "share_of_its_oxygens_on_Hf": 0.59}}, "Si_O_Si_bridges": 48, "oxygens_on_one_Si": 0, "O_O_bonds": 0}, "structure_from_the_learned_potentials": {"cell_angstrom": [10.5, 10.5, 30.0], "elements": "Si O Si O O O O O O Si O O O O Si Si O Si O Si O O O O Si O Si Si O O Si O O Si Si Si O O O Si O Si O O O Si Si Si Si O O O O O O O O O O O Si Si O O Si O O Si O O O O Hf O O O O O O O O O O O Hf Hf Hf O Hf O O O O O Hf Hf O O Hf O Hf O O O Hf O O O O Hf Hf O O Hf O O O O Hf Hf O O Hf Hf O O Hf O O Hf O O O Hf Hf O O O Hf O Hf O Hf O O O O O Dy O O O P Dy P O O O O P O O P P O O O O P O", "tags": "11101010110010101110000110000110000010011010110111100110111000100001110011112122211211121222111221212222121122212221211121121112211112211221222211111111111111111111111111", "positions_angstrom": [[5.18, 9.541, 11.452], [10.152, 1.143, 10.217], [2.479, 8.94, 11.371], [9.895, 1.526, 6.15], [6.039, 2.794, 12.267], [2.95, 8.216, 5.427], [3.884, 8.862, 12.212], [3.954, 6.67, 8.852], [8.616, 2.371, 12.181], [9.714, 1.243, 11.799], [7.539, 0.433, 5.381], [5.524, 9.154, 5.352], [1.49, 7.68, 11.737], [8.316, 4.594, 7.793], [7.969, 9.333, 11.481], [4.426, 3.384, 8.675], [3.382, 2.094, 12.515], [7.231, 4.537, 8.97], [1.91, 2.217, 10.469], [0.412, 2.685, 6.692], [1.203, 8.597, 7.339], [1.874, 0.763, 8.317], [1.94, 2.366, 6.276], [7.466, 5.94, 9.786], [8.313, 6.16, 11.172], [10.326, 4.081, 6.128], [7.068, 9.426, 5.823], [8.041, 10.284, 8.422], [0.317, 2.795, 8.321], [5.337, 8.655, 10.082], [1.984, 1.496, 11.932], [9.375, 7.399, 7.373], [2.1, 6.208, 6.922], [9.219, 7.242, 5.755], [4.06, 9.236, 6.082], [2.875, 1.327, 7.127], [0.536, 1.761, 12.664], [3.12, 4.274, 8.347], [8.546, 5.795, 5.43], [7.456, 3.395, 11.697], [6.558, 9.519, 12.269], [1.636, 7.568, 6.149], [8.204, 7.731, 11.566], [5.764, 4.244, 8.322], [7.49, 3.362, 10.07], [4.726, 2.143, 11.554], [8.265, 1.59, 6.258], [4.14, 8.257, 9.07], [0.621, 6.892, 10.541], [4.502, 3.044, 10.243], [7.756, 9.952, 9.972], [0.289, 7.352, 5.222], [3.415, 0.221, 6.083], [9.938, 5.94, 11.088], [2.796, 8.837, 9.793], [9.588, 9.929, 8.086], [7.747, 4.95, 12.141], [4.899, 0.597, 11.086], [9.119, 10.266, 12.153], [7.849, 1.303, 7.837], [10.303, 8.498, 8.136], [2.657, 5.803, 8.396], [1.547, 6.008, 9.564], [7.112, 9.356, 7.455], [8.732, 4.411, 6.249], [4.313, 8.902, 7.633], [8.168, 8.371, 5.221], [0.915, 1.678, 9.311], [1.884, 10.38, 11.731], [10.458, 8.102, 9.688], [4.19, 2.051, 7.773], [7.878, 3.098, 5.756], [5.957, 1.386, 20.569], [4.22, 3.22, 17.78], [0.649, 5.868, 20.912], [6.205, 2.052, 16.796], [0.763, 4.284, 24.778], [8.587, 3.531, 17.221], [4.265, 4.284, 24.778], [0.764, 9.533, 24.779], [9.516, 1.875, 22.769], [2.146, 3.388, 19.662], [2.047, 7.21, 16.752], [7.764, 9.532, 24.778], [7.595, 5.27, 17.922], [7.954, 8.525, 17.412], [5.984, 6.787, 20.446], [4.266, 9.533, 24.778], [2.911, 9.006, 20.776], [6.015, 9.85, 22.959], [6.013, 1.877, 22.769], [9.516, 9.85, 22.958], [9.3, 1.02, 15.964], [4.709, 8.312, 20.474], [7.994, 1.567, 17.693], [2.514, 8.382, 24.349], [4.261, 7.092, 24.716], [9.584, 4.808, 14.772], [9.516, 3.133, 24.351], [9.955, 3.426, 20.089], [4.265, 5.718, 23.248], [7.767, 4.283, 24.779], [7.767, 7.091, 24.719], [4.266, 1.843, 24.725], [9.632, 7.208, 20.597], [2.514, 4.602, 22.96], [4.148, 0.333, 21.205], [7.055, 7.182, 18.687], [9.516, 4.597, 22.956], [6.015, 3.132, 24.352], [9.516, 8.382, 24.35], [7.715, 0.531, 21.201], [0.765, 7.091, 24.722], [4.266, 0.471, 23.253], [2.509, 7.128, 22.765], [4.347, 5.679, 21.055], [0.766, 1.842, 24.724], [4.479, 2.822, 20.705], [0.526, 9.708, 18.771], [2.574, 1.724, 20.655], [2.517, 1.88, 22.77], [7.452, 2.293, 19.5], [9.371, 1.694, 20.626], [2.515, 3.134, 24.353], [0.721, 1.022, 21.205], [9.329, 5.807, 19.034], [0.547, 4.766, 19.244], [6.016, 4.6, 22.96], [6.016, 7.126, 22.767], [4.09, 4.374, 19.54], [2.459, 8.117, 18.939], [6.092, 5.707, 16.457], [7.821, 6.368, 21.186], [7.766, 0.468, 23.251], [0.764, 5.72, 23.249], [9.326, 8.547, 19.132], [2.814, 10.44, 14.71], [7.765, 1.841, 24.721], [0.766, 0.47, 23.252], [0.786, 8.702, 20.658], [7.767, 5.717, 23.249], [9.518, 7.125, 22.767], [6.015, 8.383, 24.348], [2.516, 9.854, 22.961], [3.956, 1.057, 16.524], [1.697, 1.955, 15.904], [4.391, 6.984, 17.741], [1.872, 10.135, 16.961], [1.982, 8.369, 14.959], [2.555, 5.644, 18.65], [6.137, 8.208, 16.393], [8.801, 6.497, 16.536], [2.85, 7.01, 17.98], [10.289, 3.052, 15.766], [9.58, 9.985, 15.587], [0.188, 9.832, 14.592], [7.376, 10.252, 18.019], [6.035, 4.946, 19.222], [9.854, 0.869, 18.811], [5.257, 6.99, 16.281], [4.209, 7.093, 15.212], [9.99, 9.278, 16.945], [10.031, 5.891, 15.771], [4.86, 1.881, 17.486], [8.241, 9.323, 15.36], [0.372, 5.028, 16.838], [2.324, 0.065, 19.543], [0.275, 6.964, 15.016], [2.494, 0.665, 16.001], [5.018, 1.047, 18.76]]}, "structure_after_r2SCAN": {"cell_angstrom": [10.5, 10.5, 30.0], "elements": "Si O Si O O O O O O Si O O O O Si Si O Si O Si O O O O Si O Si Si O O Si O O Si Si Si O O O Si O Si O O O Si Si Si Si O O O O O O O O O O O Si Si O O Si O O Si O O O O Hf O O O O O O O O O O O Hf Hf Hf O Hf O O O O O Hf Hf O O Hf O Hf O O O Hf O O O O Hf Hf O O Hf O O O O Hf Hf O O Hf Hf O O Hf O O Hf O O O Hf Hf O O O Hf O Hf O Hf O O O O O Dy O O O P Dy P O O O O P O O P P O O O O P O", "tags": "11101010110010101110000110000110000010011010110111100110111000100001110011112122211211121222111221212222121122212221211121121112211112211221222211111111111111111111111111", "positions_angstrom": [[5.183, 9.502, 11.46], [10.213, 1.113, 10.241], [2.437, 8.89, 11.322], [9.895, 1.526, 6.15], [6.097, 2.737, 12.251], [2.95, 8.216, 5.427], [3.871, 8.694, 12.147], [3.954, 6.67, 8.852], [8.704, 2.387, 12.143], [9.76, 1.222, 11.814], [7.539, 0.433, 5.381], [5.524, 9.154, 5.352], [1.47, 7.635, 11.637], [8.316, 4.594, 7.793], [7.993, 9.321, 11.494], [4.426, 3.384, 8.675], [3.404, 2.118, 12.482], [7.23, 4.536, 8.974], [1.914, 2.295, 10.438], [0.412, 2.685, 6.692], [1.203, 8.597, 7.339], [1.874, 0.763, 8.317], [1.94, 2.366, 6.276], [7.44, 5.938, 9.791], [8.307, 6.145, 11.168], [10.326, 4.081, 6.128], [7.068, 9.426, 5.823], [8.041, 10.284, 8.422], [0.317, 2.795, 8.321], [5.35, 8.648, 10.068], [2.056, 1.488, 11.84], [9.375, 7.399, 7.373], [2.1, 6.208, 6.922], [9.219, 7.242, 5.755], [4.06, 9.236, 6.082], [2.875, 1.327, 7.127], [0.64, 1.7, 12.686], [3.12, 4.274, 8.347], [8.546, 5.795, 5.43], [7.502, 3.381, 11.695], [6.564, 9.477, 12.268], [1.636, 7.568, 6.149], [8.222, 7.718, 11.563], [5.764, 4.244, 8.322], [7.505, 3.361, 10.065], [4.773, 2.112, 11.551], [8.265, 1.59, 6.258], [4.146, 8.251, 9.065], [0.592, 6.852, 10.502], [4.532, 2.999, 10.232], [7.776, 9.961, 9.984], [0.289, 7.352, 5.222], [3.415, 0.221, 6.083], [9.915, 5.892, 11.034], [2.794, 8.819, 9.75], [9.588, 9.929, 8.086], [7.757, 4.937, 12.145], [4.882, 0.551, 11.107], [9.153, 10.255, 12.174], [7.849, 1.303, 7.837], [10.303, 8.498, 8.136], [2.657, 5.803, 8.396], [1.508, 5.967, 9.516], [7.112, 9.356, 7.455], [8.732, 4.411, 6.249], [4.313, 8.902, 7.633], [8.168, 8.371, 5.221], [0.93, 1.69, 9.308], [1.993, 10.408, 11.54], [10.43, 8.08, 9.671], [4.19, 2.051, 7.773], [7.878, 3.098, 5.756], [7.467, 1.029, 20.078], [5.822, 2.946, 17.277], [2.159, 5.483, 20.384], [7.719, 1.645, 16.275], [2.287, 3.951, 24.279], [10.051, 3.15, 16.662], [5.789, 3.952, 24.279], [2.288, 9.201, 24.28], [11.04, 1.542, 22.27], [3.682, 3.021, 19.156], [3.536, 6.846, 16.31], [9.289, 9.2, 24.279], [9.097, 4.904, 17.399], [9.462, 8.163, 16.918], [7.51, 6.435, 19.939], [5.79, 9.2, 24.279], [4.42, 8.633, 20.314], [7.54, 9.517, 22.46], [7.537, 1.544, 22.27], [11.04, 9.517, 22.459], [10.723, 0.633, 15.468], [6.224, 7.954, 20.021], [9.5, 1.185, 17.215], [4.038, 8.05, 23.85], [5.786, 6.76, 24.217], [11.078, 4.537, 14.198], [11.04, 2.8, 23.852], [11.498, 3.024, 19.526], [5.789, 5.385, 22.749], [9.291, 3.951, 24.28], [9.291, 6.758, 24.22], [5.79, 1.51, 24.226], [11.148, 6.817, 20.091], [4.039, 4.269, 22.461], [5.67, -0.022, 20.701], [8.581, 6.821, 18.185], [11.04, 4.264, 22.457], [7.539, 2.8, 23.853], [11.04, 8.049, 23.85], [9.228, 0.175, 20.702], [2.289, 6.758, 24.223], [5.79, 0.138, 22.754], [4.033, 6.796, 22.266], [5.88, 5.331, 20.566], [2.29, 1.51, 24.225], [6.003, 2.471, 20.218], [2.039, 9.323, 18.294], [4.094, 1.358, 20.148], [4.041, 1.548, 22.271], [8.962, 1.944, 19.009], [10.895, 1.325, 20.134], [4.039, 2.802, 23.854], [2.243, 0.668, 20.707], [10.835, 5.416, 18.516], [2.062, 4.391, 18.706], [7.54, 4.268, 22.461], [7.54, 6.793, 22.268], [5.611, 4.02, 19.066], [3.963, 7.734, 18.497], [7.581, 5.39, 15.938], [9.338, 5.993, 20.688], [9.29, 0.135, 22.752], [2.289, 5.387, 22.75], [10.861, 8.137, 18.606], [4.302, 10.245, 14.22], [9.289, 1.508, 24.222], [2.291, 0.137, 22.753], [2.278, 8.354, 20.196], [9.291, 5.384, 22.75], [11.042, 6.793, 22.268], [7.539, 8.05, 23.849], [4.04, 9.521, 22.462], [5.405, 0.811, 16.061], [3.069, 1.62, 15.532], [5.895, 6.639, 17.264], [3.428, 9.75, 16.443], [3.503, 8.125, 14.584], [4.077, 5.275, 18.167], [7.624, 7.895, 15.929], [10.288, 6.143, 16.02], [4.356, 6.649, 17.519], [11.646, 2.697, 15.155], [11.058, 9.617, 15.092], [1.662, 9.52, 14.08], [8.874, 9.878, 17.546], [7.556, 4.606, 18.72], [11.342, 0.462, 18.339], [6.75, 6.676, 15.798], [5.696, 6.82, 14.737], [11.51, 8.94, 16.441], [11.536, 5.565, 15.25], [6.384, 1.572, 16.992], [9.756, 8.892, 14.851], [1.836, 4.651, 16.296], [3.826, -0.31, 19.057], [1.795, 6.67, 14.567], [3.963, 0.391, 15.544], [6.502, 0.736, 18.27]]}, "notes_on_the_results": {"known_limit": "Where our DFT code holds a lanthanide's 4f shell in the core, it uses pslibrary's PAW files with an added f projector. That projector was set by agreement with VASP, so a repeat in VASP isn't wholly independent. "}, "run_times": ["melt and quench of 2 cells with the learned potential PET-MAD, 64 runs (170 atoms): 3,767 to 6,128 s each on 4 vCPUs (AMD EPYC).", "r²SCAN relaxation in our DFT code, 128 runs (170 atoms): 126 to 942 s each on 16 vCPUs (AMD EPYC, Intel Xeon).", "HSE06 single point in our DFT code, 4 runs (170 atoms): 458 to 932 s each on 16 vCPUs (AMD EPYC, Intel Xeon)."]}